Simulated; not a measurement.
{"formula": "Ca2Sc2CBi2", "space_group": "I4/mmm", "property": "Bader charges", "method": {"name": "r²SCAN, with Bader's analysis of the density", "program": "our DFT code", "known_error": "In our tests on over 100 crystals, our DFT code's and VASP's mean charges of an element differed by 0.01 e in the median, and by about 0.3 e at most, in perchlorates, where our DFT code's match a calculation with all the electrons."}, "notes": ["A Bader charge is not an oxidation state: in a salt it's usually smaller, and in an alloy it also counts how the atoms share the space.", "Our own script averages the atoms' charges, and gives any maximum of the density on a bond between two like atoms of a non-metal or metalloid to those atoms.", "Electrons between the atoms, as in an electride, count as an atom's unless the density has a maximum there.", "The values leave out spin–orbit coupling."], "values": {"mean_charges_e": {"Ca": 1.39, "Sc": 1.62, "C": -2.26, "Bi": -1.88}, "mean_basin_volumes_Å3": {"Ca": 15.0, "Sc": 11.5, "C": 19.6, "Bi": 49.0}}, "structure": {"cell": {"a": 4.595, "c": 16.149}, "sites": [["Ca", "4e", 0, 0, 0.1596], ["Sc", "4c", 0, 0.5, 0], ["C", "2a", 0, 0, 0], ["Bi", "4e", 0, 0, 0.3653]], "relaxed_in": "r²SCAN", "starting_structure": "a calculated one from the Alexandria database"}, "ground_state": {"method": "r²SCAN", "program": "our DFT code", "energy_above_hull_meV_per_atom": 0, "magnetic_order": "none"}, "notes_on_the_results": {"notes": ["The remaining notes are on the crystal's structure and ground state.", "Spin–orbit coupling takes the ground state's density of states at the Fermi level from 0.03 to 0.05 per eV per atom."]}, "run_times": {"this_property": ["Our DFT code, r²SCAN single point with Bader charges (7 atoms, 512 k-points): 12 s on 4 vCPUs (AMD EPYC)."]}}